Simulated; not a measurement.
{"formula": "La2Au3InAl4", "space_group": "P-4m2", "property": "relaxed structure and formation energy", "method": {"name": "r²SCAN", "program": "our DFT code", "known_error": "On alloys and other crystals with few anions or none in our tests, it missed measured formation enthalpies by 0.05 eV per atom and volumes by 1.5% on average. Its competing phases and elements may have used any of our builds. Put on one zero, their energies agreed within 0.13 meV per atom in nine of ten, but about one magnetic run in fifty ended in another state."}, "notes": ["A learned potential took the relaxation's first steps, and DFT finished it. No distortion of lower symmetry was looked for, except any that an order of spins or orbitals brings, so the crystal may be unstable against one.", "The values with spin–orbit coupling rest on a further run, with no atom moved. All the others leave it out. In our tests on six compounds, our DFT code and VASP differed by 0.01 eV per atom on average in the coupling's effect on the formation energy.", "The hull is built from a list of measured and predicted phases of these elements, in the same method. Most of those were relaxed by a learned potential and then loosely by DFT, which in a few left the potential's cell as it was.", "In our tests the cohesive energies of 22 transition metals missed by 0.4 eV per atom on average, and a compound carries its elements' errors in proportion.", "The states at the Fermi level are averaged over about 0.1 eV.", "A label such as Au1 counts that element's sites, in the structure's order.", "Our list of phases has no other structure of this formula, so none was compared."], "values": {"formation_energy_eV_per_atom": -0.773, "energy_above_hull_meV_per_atom": 0, "cohesive_energy_eV_per_atom": 4.26, "band_gap_eV": 0.0, "states_at_fermi_level_per_eV_per_atom": 0.38, "unenhanced_sommerfeld_coefficient_mJ_per_K2_per_mol_of_atoms": 0.89, "density_g_per_cm3": 8.5, "volume_Å3_per_atom": 21.33, "magnetic_order": "none", "formation_energy_with_spin_orbit_eV_per_atom": -0.802, "band_gap_with_spin_orbit_eV": 0.0, "states_at_fermi_level_with_spin_orbit_per_eV_per_atom": 0.38, "dimensions_of_bonding": 3, "is_polar": false, "nearest_neighbours_Å": {"Au–Al": 2.5, "In–Al": 2.72, "La–Al": 3.36}, "neighbours": {"La": "8 Al (4 at 3.36 and 4 at 3.45 Å), 6 Au (4 at 3.40 and 2 at 3.54 Å) and 2 In at 3.54 Å", "Au1": "4 Al at 2.72 Å, 4 In at 3.14 Å and 4 La at 3.54 Å [distorted cuboctahedron]", "Au2": "5 Al (1 at 2.50 and 4 at 2.59 Å) and 4 La at 3.40 Å", "In": "4 Al at 2.72 Å, 4 Au at 3.14 Å and 4 La at 3.54 Å [distorted cuboctahedron]", "Al1 and Al2": "4 Au at 2.59 Å, 4 Al at 3.14 Å and 4 La at 3.45 Å", "Al3": "3 Au (1 at 2.50 and 2 at 2.72 Å), 2 In at 2.72 Å and 4 La at 3.36 Å"}, "lowest_mixture_of_other_formulas": [{"formula": "La2Au3Al5", "space_group": "Ibam", "share_of_atoms": 0.389, "formation_energy_eV_per_atom": -0.779, "structure_is_from": "OQMD"}, {"formula": "LaAu2Al2", "space_group": "P4/nmm", "share_of_atoms": 0.333, "formation_energy_eV_per_atom": -0.83, "structure_is_by_analogy": true}, {"formula": "La4Au9Al13", "space_group": "P-6m2", "share_of_atoms": 0.144, "formation_energy_eV_per_atom": -0.749, "structure_is_by_analogy": true}, {"formula": "LaIn3", "space_group": "P6_3/mmc", "share_of_atoms": 0.133, "formation_energy_eV_per_atom": -0.598, "structure_is_by_analogy": true}], "energy_above_that_mixture_meV_per_atom": -6}, "structure": {"cell": {"a": 4.444, "c": 10.8}, "sites": [["La", "2g", 0, 0.5, 0.2552], ["Au", "1a", 0, 0, 0], ["Au", "2g", 0, 0.5, 0.6236], ["In", "1b", 0.5, 0.5, 0], ["Al", "1c", 0.5, 0.5, 0.5], ["Al", "1d", 0, 0, 0.5], ["Al", "2g", 0, 0.5, 0.855]], "relaxed_in": "r²SCAN", "before_relaxation": {"source": "a calculated one from the Alexandria database", "space_group": "P-4m2", "cell": {"a": 4.47, "c": 10.826}, "sites": [["La", "2g", 0, 0.5, 0.2557], ["Au", "1a", 0, 0, 0], ["Au", "2g", 0, 0.5, 0.6233], ["In", "1b", 0.5, 0.5, 0], ["Al", "1c", 0.5, 0.5, 0.5], ["Al", "1d", 0, 0, 0.5], ["Al", "2g", 0, 0.5, 0.8552]]}}, "notes_on_the_results": {"notes": ["The formation energy is relative to double hcp La, fcc Au, tetragonal In and fcc Al.", "The relaxed crystal is itself among the listed phases, one from Alexandria.", "No lower state came from starting with parallel or opposed spins."]}, "run_times": {"relaxation_and_ground_state": ["The learned potential PET-MAD, first guess at the structure, which DFT may not use (10 atoms): 10 s on 4 vCPUs (Intel Xeon).", "Our DFT code, r²SCAN single point, 9 runs: from 12 s (10 atoms, 144 k-points, light settings) to 55 s (20 atoms, 72 k-points, spin-polarised, light settings) on 4 vCPUs (AMD EPYC), summing to 4.2 min.", "Our DFT code, r²SCAN single point, 2 runs (20 atoms, 72 k-points, spin-polarised, light settings): 17 to 22 s each on 16 vCPUs (AMD EPYC).", "Our DFT code, r²SCAN relaxation (10 atoms, 196 k-points, 4 steps): 12 s on 16 vCPUs (AMD EPYC).", "Our DFT code, r²SCAN single point with band energies (10 atoms, 200 k-points, bands at 121 k-points): 15 s on 16 vCPUs (AMD EPYC).", "Our DFT code, r²SCAN single point with density of states (10 atoms, 147 k-points, 1,176-point k-mesh for the density of states): 13 s on 16 vCPUs (AMD EPYC).", "Our DFT code, r²SCAN+SOC single point with density of states (10 atoms, 147 k-points, 1,176-point k-mesh for the density of states): 45 s on 16 vCPUs (AMD EPYC).", "Together these used 50 vCPU-minutes."]}}